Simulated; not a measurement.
{"formula": "C16H17BrClNO2", "space_group": "P-1", "property": "spin–orbit splittings at the band edges", "method": {"name": "r²SCAN with spin–orbit coupling", "program": "dft", "known_error": "In our tests on 11 semiconductors with no atom heavier than tellurium, r²SCAN's split-off energies were typically 5% under the measured ones (in Carrier and Wei, arXiv:cond-mat/0403409), while its gaps are usually too narrow, and its spin splittings have had only one test against measurement (Sakano et al., arXiv:1205.3005)."}, "notes": ["The bands, and so the gap, were made self-consistent with spin–orbit coupling, with no atom moved.", "The crystal has an inversion, which with time reversal keeps every level twofold, so no band's spins are split.", "Coordinates of k are in the reciprocal axes of the conventional cell.", "The remaining notes are on the crystal's structure and ground state.", "In a crystal of molecules, the gap in r²SCAN+rVV10 was typically 35 to 45% narrower than by G₀W₀ in our tests."], "structure": {"cell": {"a": 6.313, "b": 11.227, "c": 11.265, "alpha": 78.43, "beta": 75.71, "gamma": 85.66}, "sites": [["C", "2i", -0.0111, 0.2411, 0.2032], ["C", "2i", 0.0589, 0.2052, 0.9213], ["C", "2i", 0.0664, 0.1286, 0.1948], ["C", "2i", 0.0755, 0.3487, 0.1049], ["C", "2i", 0.187, 0.3486, 0.502], ["C", "2i", 0.2378, 0.093, 0.0887], ["C", "2i", 0.2591, 0.1974, 0.9771], ["C", "2i", 0.2897, 0.315, 0.0211], ["C", "2i", 0.2751, 0.2535, 0.4408], ["C", "2i", 0.2943, 0.3866, 0.5811], ["C", "2i", 0.3788, 0.4003, 0.8964], ["C", "2i", 0.3987, 0.6296, 0.3109], ["C", "2i", 0.4203, 0.7643, 0.4626], ["C", "2i", 0.4651, 0.1984, 0.8707], ["C", "2i", 0.471, 0.1969, 0.4589], ["C", "2i", 0.4921, 0.3306, 0.5991], ["H", "2i", 0.0459, 0.6133, 0.9477], ["H", "2i", 0.0622, 0.1256, 0.879], ["H", "2i", 0.0949, 0.7919, 0.0088], ["H", "2i", 0.062, 0.2854, 0.8478], ["H", "2i", 0.0358, 0.3939, 0.4859], ["H", "2i", 0.1407, 0.7407, 0.7189], ["H", "2i", 0.1915, 0.0101, 0.0657], ["H", "2i", 0.1931, 0.2249, 0.3777], ["H", "2i", 0.2264, 0.4607, 0.6291], ["H", "2i", 0.2295, 0.6648, 0.3236], ["H", "2i", 0.2669, 0.8087, 0.4487], ["H", "2i", 0.3929, 0.0735, 0.1169], ["H", "2i", 0.3979, 0.5306, 0.3244], ["H", "2i", 0.3897, 0.8361, 0.0953], ["H", "2i", 0.4465, 0.1479, 0.8006], ["H", "2i", 0.4603, 0.8774, 0.5882], ["H", "2i", 0.5026, 0.3666, 0.1015], ["O", "2i", 0.365, 0.5118, 0.8735], ["O", "2i", 0.4601, 0.2905, 0.0848], ["N", "2i", 0.4846, 0.3277, 0.8172], ["Br", "2i", 0.0446, 1.0036, 0.6734], ["Cl", "2i", 0.113, 0.4708, 0.1814]], "relaxed_in": "r²SCAN+rVV10", "starting_structure": "a measured one from the Crystallography Open Database"}, "values": {"r²SCAN_gap_without_the_coupling_eV": 4.31, "r²SCAN_gap_with_the_coupling_eV": 4.31, "valence_top_at": "zone-boundary point k = (0.5, 0, 0)", "conduction_bottom_at": "near k = (0.37, 0.54, 0.62)", "valence_spin_splitting_meV": 0, "valence_spin_splitting_coefficient_α_eV_Å": 0, "conduction_spin_splitting_meV": 0, "conduction_spin_splitting_coefficient_α_eV_Å": 0}, "ground_state": {"method": "r²SCAN+rVV10", "program": "dft", "energy_above_hull_meV_per_atom": 220, "magnetic_order": "none"}, "notes_on_the_results": {"notes": ["Without the coupling, neither edge is a threefold level that lies clear of the other bands, so no split-off energy is given.", "The remaining notes are on the crystal's structure and ground state.", "Its volume ends 7% smaller than in the measured structure from which it began. The calculation leaves out thermal and zero-point expansion."]}, "run_times": {"this_property": ["r²SCAN single point, 2 runs (76 atoms): 9 s (12 k-points) and 20 s (60 k-points) on 16 vCPUs (AMD EPYC).", "r²SCAN single point with band energies, 2 runs (76 atoms, 12 k-points): 26 s (bands at 87 k-points) and 28 s (bands at 59 k-points) on 16 vCPUs (AMD EPYC).", "r²SCAN+SOC single point with band energies (76 atoms, 12 k-points, with a search for the band edges over many further k-points): 30 s on 16 vCPUs (AMD EPYC).", "Together these used 30 vCPU-minutes."]}}